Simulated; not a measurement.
{"property": "binding of a point defect to a dislocation", "host": "Si", "host_structure": "diamond-cubic", "dislocation": "Frank partial of interstitial type", "burgers_vector": "1/3⟨111⟩, 3.14 Å long", "line": "⟨110⟩", "fault_plane": "{111}", "form": "5/7 ring, with every atom fourfold (rings as seen along the line)", "defect": "interstitial Zr", "series": ["Interstitials at the Frank partial of interstitial type in Si, by defect", "Interstitial Zr at the dislocations of Si, by dislocation", "Interstitial Zr at the Frank partial of interstitial type in diamond-cubic elements, by host"], "definition": "The defect's energy in the perfect crystal less that at its best place found at the core, each over the same cell without it, so that a positive value means attraction. The defect is defined by the atoms added and removed, and may take any shape. The main value has the Fermi level at the middle of each method's own gap, and on each side the charge that HSE06 makes stable there, among those found. The cores' own bands keep their filling.", "cell": "A periodic cell of 624 atoms, 15.4 Å long along the line, has two straight dislocations of opposite sign, joined by a ribbon of extrinsic stacking fault. Each lies 19 Å from the nearest other, and the cell was strained to cancel its mean stress, except along the line. One dislocation takes the defect.", "method": "Plane-wave PAW DFT in our DFT code, at 0 K, with no vibrations or spin–orbit coupling. Every run has a cutoff of 330 eV (the middle of its fade, and below the program's default for many elements) and Gaussian smearing of 0.01 eV. r²SCAN relaxed the structures, at its own lattice. The values in HSE06 and a dielectric-dependent r²SCAN hybrid (8.5% exact exchange, which is 1/ε∞ in r²SCAN) are single points on those. Each supercell's energy follows our DFT code's search for lower electronic states, magnetic ones included. The reference is a perfect supercell of 576 atoms with the same length along the line. Forces are under 0.02 eV/Å, at the k-point (¼, ¼, ¼). Charged cells have Kumagai and Oba's correction, with r²SCAN's static permittivity (a mean of 11.7), and the two cells are aligned by the potential at the atoms farthest from the cores. A charge counts only where our own test finds its carriers bound to the defect, and not spread through the cell or along a core. A carrier that only a hybrid's own relaxation would trap is missed.", "search": "At the core the learned potential PET-MAD made 96 relaxations, from unlike hollows and other places and from random leaps. At each charge of the main search another learned potential relaxed 76 starts. In 144 more in all, the interstitial had changed places with a near atom. DFT relaxed 13 structures: the lowest of those, and at other charges its own lowest. The perfect crystal was searched likewise, with 6 in DFT.", "known_errors": "This kind of calculation missed its small check against measurements. In Si, r²SCAN binds neutral O 44% and neutral B 90% more strongly than measured, and neutral Au 53% more weakly, though measurements average over sites. A weaker check of sites, mostly against images of nitride alloys, passed with 9 of 10: in eight cases in GaN, AlN and diamond (four from one experiment) r²SCAN puts the solute on the observed side of the core, as its size alone would, and in GaN it picks the dislocation that gathers more Al, but not the one that gathers more Mg. Binding energies in other hosts, and the charge levels, are unchecked. In 15 repeats, a cell with 1.8 times the atoms changed r²SCAN's binding by 0.025 eV (3%) on average, and by up to 0.08 eV (20%) for a charged dopant in GaAs. In 5, a longer line changed it by 0.016 eV (1%) on average. In 29 random cases, two searches from different seeds, one twice as wide and neither with exchanges of atoms, gave main values within 0.05 eV in 25. For a vacancy and an interstitial in SiC they differed by 0.6 and 0.7 eV (19 and 66%). In 6 cases the energy at some charge differed by over 0.1 eV, so the other charges and the levels are less sure. On 67 bindings in 14 semiconductors, r²SCAN in VASP differed by 0.024 eV (2%) on average, and at most by 0.18 eV (43%), for Cu in InP. That leaves out five in which VASP ended in another spin state, and those in which it gave no value. In 58 tests of r²SCAN, PBEsol and RPBE on small cells, these settings gave forces within 0.5% of those at 600 eV with the default cores.", "charge": {"at_the_core": 0, "in_the_perfect_crystal": 1}, "binding_energy_eV": {"r²SCAN": 1.77, "HSE06": 1.66, "dielectric-dependent r²SCAN hybrid": 1.74}, "agreement": "All find attraction. They span 0.11 eV, or 6% of their mean size.", "by_charge": {"+3": {"r²SCAN at the core": "not calculated", "r²SCAN in the perfect crystal": "10 Si at 2.51–2.87 Å, 1.0 μB, and metastable, as freeing carriers to a band gains 0.21 eV"}, "+2": {"r²SCAN at the core": "9 Si at 2.57–3.19 Å, 0.0 μB, but not stable while the clean core is neutral, so the core itself may hold these carriers", "r²SCAN in the perfect crystal": "10 Si at 2.48–2.88 Å, 0.0 μB, and metastable, as freeing carriers to a band gains 0.08 eV"}, "+1": {"r²SCAN at the core": "8 Si at 2.56–3.06 Å, 1.0 μB", "r²SCAN in the perfect crystal": "10 Si at 2.52–2.81 Å, 3.0 μB", "binding_eV": {"r²SCAN": 1.63, "HSE06": 1.58}}, "0": {"r²SCAN at the core": "8 Si at 2.56–3.09 Å, 0.0 μB", "r²SCAN in the perfect crystal": "10 Si at 2.49–2.88 Å, 0.0 μB", "binding_eV": {"r²SCAN": 2.02, "HSE06": 2.03}}, "−1": {"r²SCAN at the core": "not calculated", "r²SCAN in the perfect crystal": "10 Si at 2.49–2.83 Å, 1.0 μB"}, "−2": {"r²SCAN at the core": "leaves electrons in a band", "r²SCAN in the perfect crystal": "10 Si at 2.50–2.81 Å, 0.0 μB, and metastable, as freeing carriers to a band gains 0.16 eV"}}, "charge_levels": {"about": "Transitions between the charges that count, in eV above the perfect crystal's valence edge, so with no shallow, hydrogen-like ones. HSE06 has only the charges that r²SCAN makes stable in or near its gap, at the core or in the crystal. The core's are given only within the window in which the clean core stays neutral, as judged by the clean array's bands and by opening a bond to trap two carriers.", "r²SCAN": {"crystal's_gap": 0.77, "in_the_perfect_crystal": {"+1/0": 0.64, "0/−1": 0.7}, "window": [0.16, 0.42], "at_the_core": {"+1/0": 0.25}, "binding_eV_with_the_Fermi_level_at_the_window's_ends": [1.63, 1.8]}, "HSE06": {"crystal's_gap": 1.15, "in_the_perfect_crystal": {"+3/+2": 0.01, "+2/+1": 0.16, "+1/0": 0.95, "0/−1": 1.07}, "window": [0.19, 0.8], "at_the_core": {"+1/0": 0.5}, "binding_eV_with_the_Fermi_level_at_the_window's_ends": [1.58, 1.88]}}, "by_place": {"about": "r²SCAN's binding at each unlike place that it relaxed, with the charge +1 there and in the perfect crystal.", "columns": ["x from the core's middle (Å)", "y", "the clean site's volume (% over the crystal's)", "nearest atoms", "binding (eV)"], "rows": [[-1.9, 1.1, 3.9, "8 Si at 2.56–3.06 Å, with 1 μB, for 3 in the crystal", 1.63], [-1.4, -1.2, 1.2, "8 Si at 2.57–2.98 Å, with 1 μB, for 3 in the crystal", 1.56], [-3.8, 0.8, 5.5, "10 Si at 2.53–3.13 Å, with 1 μB, for 3 in the crystal", 1.34], [0.3, -2.5, 1.1, "10 Si at 2.61–3.04 Å, with 1 μB, for 3 in the crystal", 1.06]]}, "structures_in_r²SCAN": {"about": "Of the main states. Atoms are given in Å from the guest, with z along the line, and at the core y normal to {111}. The crystal's nearest neighbours are 2.36 Å apart. An interstitial's clean site is the six nearest atoms of the clean cell. A Löwdin charge depends on its basis, and suits only a comparison of the two places.", "clean_core": {"period_ang": 3.85, "in_7.70_ang_of_line": {"rings_of_3_4_5_or_7_atoms": {"5": 4, "7": 6}, "atoms_without_their_four_usual_neighbours": {}}, "shortest_and_longest_bonds_ang": {"Si–Si": [2.26, 2.54]}, "least_and_greatest_bond_angle_deg": [86, 133]}, "at_the_core": {"ang_from_the_core's_middle": 2.1, "side": "away from the extra half-plane (stretched)", "clean_site's_Voronoi_volume_percent_over_the_crystal's": 5.1, "electron's_potential_energy_at_the_clean_site_over_the_far_atoms'_eV": -0.27, "nearest_atoms": "8 Si at 2.56–3.09 Å", "host_atoms_that_moved_over_0.3_bonds": 0, "Lowdin_charge_e": 0.38, "moment_added_to_the_cell_muB": 0.0, "atoms": ["Zr 0.00 0.00 0.00", "Si -1.33 -1.50 -1.59", "Si 0.06 -2.56 0.59", "Si 2.63 -0.04 -0.37", "Si -0.88 1.63 1.93", "Si -0.87 1.65 -1.97", "Si 2.02 -1.42 1.48", "Si -1.08 -1.45 2.25", "Si -2.14 2.23 -0.02", "Si 1.85 -1.36 -2.36", "Si 2.35 2.30 -0.14", "Si 1.15 2.91 1.80", "Si 1.17 2.90 -2.07", "Si -0.11 -2.29 -3.40", "Si 2.53 -0.08 3.40"]}, "in_the_perfect_crystal": {"nearest_atoms": "10 Si at 2.52–2.81 Å", "host_atoms_that_moved_over_0.3_bonds": 0, "Lowdin_charge_e": 0.15, "moment_added_to_the_cell_muB": 3.0, "guest's_Hirshfeld_moment_muB": 0.88, "charge_correction_eV": 0.07, "atoms": ["Zr 0.00 0.00 0.00", "Si 1.19 -0.84 -2.06", "Si 1.19 -0.84 2.06", "Si 0.00 2.53 0.00", "Si -2.38 -0.84 0.00", "Si 1.15 1.62 -1.99", "Si 1.15 1.62 1.99", "Si -1.15 -1.63 -1.99", "Si -2.30 1.62 0.00", "Si -1.15 -1.63 1.99", "Si 2.30 -1.63 0.00"]}}, "run_times": ["r²SCAN relaxation of the host alone in the dipole's cell, with a search for lower electronic states, in our DFT code (624 atoms): 403 s on 32 vCPUs (AMD EPYC).", "a search of a defect's sites and shapes, with the learned potential PET-MAD, 2 runs (576 to 624 atoms): 297 to 461 s each on 16 vCPUs (AMD EPYC).", "r²SCAN relaxation of the defect in the dipole's cell, with a search for lower electronic states, in our DFT code, 13 runs (625 atoms): 53 to 135 s each on one H100.", "relaxations with a learned potential, and not DFT, 19 runs (577 to 625 atoms): 6 to 19 s each on one shared H100.", "HSE06 single point of the defect in the dipole's cell, with a search for lower electronic states, in our DFT code, 3 runs (625 atoms): 67 to 89 s each on one H100.", "HSE06 single point of the host alone in the dipole's cell, with a search for lower electronic states, in our DFT code (624 atoms): 51 s on one H200.", "r²SCAN relaxation of carriers that the clean core traps, in the dipole's cell, with a search for lower electronic states, in our DFT code, 2 runs (624 atoms): 420 to 443 s each on 32 vCPUs (AMD EPYC).", "dielectric-dependent r²SCAN hybrid single point of the defect in the dipole's cell, with a search for lower electronic states, in our DFT code (625 atoms): 98 s on one H100.", "dielectric-dependent r²SCAN hybrid single point of the host alone in the dipole's cell, with a search for lower electronic states, in our DFT code (624 atoms): 70 s on one H100.", "r²SCAN relaxation of the host alone in the perfect supercell, with a search for lower electronic states, in our DFT code (576 atoms): 321 s on 32 vCPUs (AMD EPYC).", "r²SCAN relaxation of the defect in the perfect supercell, with a search for lower electronic states, in our DFT code, 6 runs (577 atoms): 50 to 135 s each on one H100.", "HSE06 single point of the defect in the perfect supercell, with a search for lower electronic states, in our DFT code, 6 runs (577 atoms): 56 to 258 s each on one H100.", "HSE06 single point of the host alone in the perfect supercell, with a search for lower electronic states, in our DFT code (576 atoms): 47 s on one H100.", "dielectric-dependent r²SCAN hybrid single point of the defect in the perfect supercell, with a search for lower electronic states, in our DFT code (577 atoms): 116 s on one H100.", "dielectric-dependent r²SCAN hybrid single point of the host alone in the perfect supercell, with a search for lower electronic states, in our DFT code (576 atoms): 56 s on one H200."]}